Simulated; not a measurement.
{"formula": "VMoO5", "space_group": "Cm", "property": "band gap and magnetic moments under pressure", "method": {"name": "r²SCAN+U+rVV10 (U = 1 eV on V and 2.7 eV on Mo), from cells of slightly less and more volume with the shape and atoms relaxed, at 0 K", "program": "dft", "known_error": "In our tests of r²SCAN on nine mostly stiff crystals without moments, the gap's dE/d ln V was on average 1.0 eV from the measured one and its dE/dP 7 meV per GPa, though a soft crystal's error per GPa can be many times that, and those tests say nothing of a magnet's slopes."}, "notes": ["The remaining notes are on the crystal's structure and ground state.", "r²SCAN+U+rVV10 can choose the wrong magnetic order, or give one to a crystal that really has none.", "A U can give moments to a compound with one d electron that really has none, as it does the metal SrVO₃, and VO₂, whose ions really pair."], "caution": "Some of these results are doubtful; see the notes after them.", "structure": {"cell": {"a": 11.805, "b": 3.73, "c": 4.093, "beta": 89.12}, "sites": [["V", "2a", 0, 0, 0], ["Mo", "2a", 0.2999, 0, 0.7916], ["O", "2a", -0.0022, 0, 0.3886], ["O", "2a", 0.1445, 0, 0.897], ["O", "2a", 0.2958, 0, 0.3782], ["O", "2a", 0.4657, 0, 0.9024], ["O", "2a", 0.8312, 0, 0.8999]], "relaxed_in": "r²SCAN+U+rVV10 (U = 1 eV on V and 2.7 eV on Mo)", "starting_structure": "a calculated one from the Materials Project"}, "values": {"gap_slope_with_pressure_meV_per_GPa": -15.2, "gap_slope_with_log_volume_eV": 1.24, "least_direct_gap_slope_with_log_volume_eV": 0.86, "log_moment_slope_with_log_volume": 0.03, "hydrostatic_bulk_modulus_GPa": 81.7}, "ground_state": {"method": "r²SCAN+U+rVV10", "program": "dft", "energy_above_hull_meV_per_atom": 42, "band_gap_eV": 1.17, "magnetic_order": "ferromagnetic", "kind_of_order_is_decided_in_this_method": false}, "notes_on_the_results": {"notes": ["With 2% less and more volume (steps of 0.02 in ln V), and the shape and atoms relaxed, in the same magnetic order, the pressure changes by +1.92 and −1.35 GPa, which is a bulk modulus of 81.7 GPa. Each 1% of volume changes a by −0.01%, b by 0.11% and c by 0.90%, and the angles too.", "The r²SCAN+U+rVV10 gap changes by −25 meV when squeezed and by +25 meV when stretched, so dE/d ln V is 1.24 eV and dE/dP is −15.2 meV per GPa.", "The least direct gap changes by −16 meV when squeezed and by +18 meV when stretched, so its dE/d ln V is 0.86 eV and its dE/dP is −10.5 meV per GPa.", "The integral of the spin density's size, which is 0.22 μB per atom, changes by −0.09% when squeezed and by +0.04% when stretched, so d ln m/d ln V is 0.03. The net moment doesn't change.", "A slope of under 1 eV in the volume is within the method's error, so even its sign is unsure.", "The remaining notes are on the crystal's structure and ground state.", "The crystal's strongest bonds, judged by their lengths, formed layers before its relaxation, and now form a three-dimensional network.", "The crystal lies 42 meV per atom above another structure of this formula, one from our own calculations in space group P4/n.", "Another structure of this formula, one from the Materials Project in space group P4/n, lies 21 meV per atom below the crystal.", "The magnetic order is undecided, since the lowest states are too close to rank with confidence.", "The gap depends on the order: in r²SCAN+U+rVV10 and on the same k-points, another state, with opposed spins and no net moment, has a gap that is 0.09 eV wider.", "The gap in r²SCAN+U+rVV10 may be too narrow, but a U on Mo or W can also open a gap in a crystal that is really a metal."]}, "run_times": {"this_property": ["r²SCAN+U+rVV10 relaxation in a fixed cell, 9 runs (7 atoms, 400 k-points, spin-polarised): from 16 s (4 steps) to 35 s (7 steps) on 16 vCPUs, summing to 3.5 min.", "r²SCAN+U+rVV10 single point with band energies, 3 runs (7 atoms, 400 k-points, spin-polarised): from 7 s to 10 s (both of those: bands at 79 k-points) on 16 vCPUs (AMD EPYC), summing to 27 s.", "Together these used 64 vCPU-minutes."]}}